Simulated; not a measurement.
{"formula": "Na3Sn2ClF6", "space_group": "R-3c", "property": "refractive index and optical absorption", "method": {"name": "r²SCAN by independent particles, moved to HSE06's gap, without excitons, local fields, phonons or spin–orbit coupling", "program": "dft", "known_error": "In our tests on 54 crystals with direct gaps over 1.2 eV, it missed the refractive index measured below the gap by 3% on average, while Abbe numbers were about a quarter too high, and absorption near the edge was often only half the measured."}, "notes": ["The onsets rest on HSE06's gap, which is too narrow in such halides, and leave out excitons, which lower a real edge and so take back part of that error. In our tests on five, that gap lay from 1.5 eV under the measured edge of absorption to 0.3 above it.", "Coordinates of k are in the reciprocal axes of the conventional cell.", "The remaining notes are on the crystal's structure and ground state.", "The gap of a halide in r²SCAN is typically 25 to 35% too narrow, by our tests."], "values": {"refractive_index_at_long_wavelengths": 1.71, "electronic_permittivity": 2.94, "refractive_index_at_589_nm": 1.77, "refractive_index_at_589_nm_by_polarisation": {"across c": 1.83, "along c": 1.64}, "birefringence_at_long_wavelengths": 0.147, "birefringence_at_589_nm": 0.189, "abbe_number": 18, "onset_of_direct_absorption_at_1_per_μm_eV": 4.47, "onset_above_band_gap_eV": 0.24, "onset_of_direct_absorption_at_10_per_μm_eV": 4.47, "direct_absorption_at_589_nm_per_μm": 0, "efficiency_of_an_ideal_solar_cell_0.5_μm_thick_by_direct_absorption_percent": 0.0}, "structure": {"cell": {"a": 5.722, "c": 42.993}, "sites": [["Na", "6b", 0, 0, 0], ["Na", "12c", 0, 0, 0.1844], ["Sn", "12c", 0, 0, 0.1081], ["Cl", "6a", 0, 0, 0.25], ["F", "36f", 0.0434, 0.418, 0.3069]], "relaxed_in": "r²SCAN", "starting_structure": "a calculated one from the Materials Cloud three-dimensional crystals database, as copied in the data set Massive Atomic Diversity"}, "ground_state": {"method": "r²SCAN", "program": "dft", "energy_above_hull_meV_per_atom": 0, "magnetic_order": "none"}, "notes_on_the_results": {"notes": ["Every transition is moved up by 0.59 eV, which makes the least direct gap 4.47 eV, as in HSE06. The band gap in HSE06 is 4.23 eV, and without phonons nothing is absorbed between the two.", "The transition across r²SCAN's least direct gap, at a point near k = (0.27, 0.37, 0.93), is allowed: its Kane energy 2|p|²/m is 2.65 eV, as a mean over polarisations (4.0 across c and 0.02 along c). Several states lie at each end, and the Kane energy is summed over those at one end.", "Some polarisation reaches 1 per μm at 4.47 eV, and at 4.71 eV all of them do, a spread of 0.24 eV. By axis, it is first reached at 4.47 eV across c and 4.71 eV along c.", "Up to 11 eV, the mean ε₂, smoothed, has 6 peaks, of which the lowest in energy and the most prominent are 4.9 at 5.3 eV, 2.1 at 6.3 eV, 2.8 at 7.9 eV and 2.1 at 9.5 eV."]}, "run_times": {"this_property": ["HSE06 single point with band energies (24 atoms, 16 k-points, bands at 4 k-points): 31 s on 16 vCPUs (AMD EPYC).", "r²SCAN single point with independent-particle optics, 2 runs (24 atoms, 49 k-points): 16 s (1 k-point for the optics, 45 empty bands) and 4.4 min (82 empty bands) on 4 vCPUs (AMD EPYC).", "Together these used 27 vCPU-minutes."]}}